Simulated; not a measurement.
{"formula": "SrAg6Al6", "space_group": "Immm", "property": "plasma frequency and Fermi velocity", "method": {"name": "r²SCAN", "program": "The DFT code and BoltzTraP2 26.3.1", "known_error": "In our tests on 28 metals, its plasma frequencies missed the measured ones by 13% in the median and were mostly too high, most of all in the magnets Fe and FeSn, at 1.7 and 2.6 times the measured."}, "notes": ["BoltzTraP2 interpolated the bands from 1106 irreducible k-points. The sums over the Fermi surface are at 300 K, without spin–orbit coupling. The plasma frequency is Drude's, unscreened. All electrons are taken to have one mean free path λ, which isn't calculated. Correlations that make electrons heavier are left out."], "structure": {"cell": {"a": 5.392, "b": 9.167, "c": 9.463}, "sites": [["Sr", "2a", 0, 0, 0], ["Ag", "4g", 0, 0.342, 0], ["Ag", "4i", 0, 0, 0.3481], ["Ag", "4j", 0.5, 0, 0.2008], ["Al", "4h", 0, 0.2645, 0.5], ["Al", "8k", 0.25, 0.25, 0.25]], "relaxed_in": "r²SCAN", "starting_structure": "a calculated one from the Alexandria database"}, "values": {"plasma_frequency_eV": 4.48, "rms_fermi_velocity_1e5_m_per_s": 7.61, "resistivity_times_mean_free_path_1e-16_ohm_m2": 19.7, "lowest_plasma_frequency_eV": 4.37, "highest_plasma_frequency_eV": 4.61, "resistivity_times_mean_free_path_along_best_axis_1e-16_ohm_m2": 18.8, "resistivity_times_mean_free_path_along_worst_axis_1e-16_ohm_m2": 20.6}, "ground_state": {"method": "r²SCAN", "program": "dft", "energy_above_hull_meV_per_atom": 17, "magnetic_order": "none"}, "notes_on_the_results": {"notes": ["The plasma frequency is 4.61 eV along b, 4.45 along c and 4.37 along a, with a root mean square of 4.48. On their own k-mesh, these sums have 0.24 states per eV and atom at the Fermi level.", "The resistivity times λ is 18.8 × 10⁻¹⁶ Ω m² along b, 19.6 along c and 20.6 along a, with a harmonic mean of 19.7."]}, "run_times": {"this_property": ["r²SCAN single point with band energies, 8 runs (13 atoms, 180 k-points): from 9 s (bands at 59 k-points) to 26 s (bands at 320 k-points) on 16 vCPUs (AMD EPYC), summing to 2.6 min.", "BoltzTraP2, band interpolation and Boltzmann transport, 4 runs (13 atoms, 6 bands): from 6 s (59 irreducible k-points) to 13 s (1,106 irreducible k-points) on 4 vCPUs (AMD EPYC), summing to 36 s.", "Together these used 44 vCPU-minutes."]}}